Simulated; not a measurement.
{"formula": "Ba2RuCuN", "space_group": "P4/mmm", "property": "band gap", "method": {"name": "HSE06, without phonons or spin–orbit coupling", "program": "dft", "known_error": "In our tests HSE06 closed several narrow gaps, of up to 0.3 eV, and an optical one of 0.75 eV. A zero can also be false where the real crystal has a lower symmetry."}, "notes": ["The calculation keeps the crystal's symmetry, so it could miss a gap that needs orbitals or charges to order, or atoms to pair."], "structure": {"cell": {"a": 5.673, "c": 3.773}, "sites": [["Ba", "2e", 0, 0.5, 0.5], ["Ru", "1a", 0, 0, 0], ["Cu", "1c", 0.5, 0.5, 0], ["N", "1b", 0, 0, 0.5]], "relaxed_in": "r²SCAN+rVV10", "starting_structure": "a calculated one from the Alexandria database"}, "values": {"band_gap_eV": 0.0}, "ground_state": {"method": "r²SCAN+rVV10", "program": "dft", "energy_above_hull_meV_per_atom": 133, "band_gap_eV": 0.0, "magnetic_order": "none"}, "run_times": {"this_property": ["HSE06 single point with band energies (5 atoms, 175 k-points, bands at 8 k-points): 15 s on 16 vCPUs (AMD EPYC).", "HSE06 single point (5 atoms, 175 k-points): 18 s on 16 vCPUs (AMD EPYC).", "Together these used 8.8 vCPU-minutes."]}}